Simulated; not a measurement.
{"formula": "MnTaO5", "space_group": "Pnma", "property": "dielectric response", "method": {"name": "r²SCAN+U (U = 1.7 eV on Mn) finite displacements for the vibrations and the Born charges, by forces and Berry phases, and HSE06 perturbation theory for the electronic permittivity, at 0 K, in its magnetic order", "program": "dft", "known_error": "In our tests of this method on magnetic insulators in which HSE06 gave a value, most of them with a U, the electronic permittivity was typically 5% from the measured one (12 crystals, whose mean errors reached 10%), and the static one typically 7% (15, many measured at room temperature, whose mean errors reached 21%)."}, "notes": ["Perturbation theory here doesn't take r²SCAN with spin, so the electronic permittivity is HSE06's, on the same structure.", "The indices and the reflectance, at normal incidence, hold well below the gap and above the vibrations, and the polarisability is by Clausius and Mossotti's relation. A single permittivity is a mean over directions, and the single index and the reflectance follow from the mean electronic permittivity. The principal indices are listed lowest first, and the birefringence is their spread.", "Tensors have x along a and y in the plane of a and b, and a Born tensor is that of the atom at its site's listed position, with a row for each direction of the field. An element's sites are numbered in the structure's order.", "The listed frequencies are harmonic, at Γ and transverse, with each degenerate set given once, and a negative one is imaginary. Stability away from Γ wasn't calculated.", "The values leave out spin–orbit coupling.", "The remaining notes are on the crystal's structure and ground state.", "In our tests on oxides, the gap in r²SCAN with a U missed measured ones by 0.5 eV on average, and was about as often too wide as too narrow.", "r²SCAN+U can choose the wrong magnetic order, or give one to a crystal that really has none."], "values": {"static_permittivity": null, "electronic_permittivity": 4.7, "ionic_permittivity": null, "refractive_index": 2.17, "principal_refractive_indices": [2.143, 2.175, 2.185], "birefringence": 0.041, "reflectance_below_the_gap": 0.136, "electronic_polarisability_Å3_per_formula_unit": 14.7, "static_permittivity_tensor": null, "electronic_permittivity_tensor": [[4.77, 0, 0], [0, 4.73, 0], [0, 0, 4.59]], "born_charges_e": [{"site": "Mn", "mean": 5.06, "tensor": [[5.33, 0, -0.39], [0, 5.14, 0], [0.81, 0, 4.7]]}, {"site": "Ta", "mean": 9.91, "tensor": [[9.64, 0, 0.65], [0, 10.14, 0], [0.07, 0, 9.95]]}, {"site": "O1", "mean": -3.67, "tensor": [[-2.34, 1.82, -1.33], [1.63, -4.76, 2.61], [-1.47, 3.04, -3.92]]}, {"site": "O2", "mean": -2.74, "tensor": [[-3.63, 0, 2.66], [0, -0.98, 0], [2.53, 0, -3.62]]}, {"site": "O3", "mean": -3.05, "tensor": [[-6.38, 0, -2.2], [0, -0.95, 0], [-2.09, 0, -1.81]]}, {"site": "O4", "mean": -2.75, "tensor": [[-1.31, 0.91, -0.62], [1.39, -4.3, 2.58], [-0.93, 2.27, -2.65]]}], "infrared_active_frequencies_cm-1": [-49, 63, 104, 130, 152, 156, 160, 174, 184, 185, 214, 234, 246, 247, 263, 302, 310, 317, 357, 371, 376, 380, 382, 403, 404, 633, 690, 690, 731, 749, 761, 930, 938, 1047, 1055], "permittivity_that_each_adds": null, "other_optical_frequencies_cm-1": [-54, 29, 43, 53, 70, 88, 90, 110, 118, 122, 142, 153, 168, 186, 208, 211, 214, 222, 224, 225, 254, 257, 277, 301, 305, 309, 323, 327, 329, 356, 360, 361, 363, 373, 374, 395, 634, 723, 757, 761, 763, 764, 779, 930, 980, 1012], "highest_polar_longitudinal_frequency_cm-1": 1055}, "structure": {"cell": {"a": 11.726, "b": 5.525, "c": 6.895}, "sites": [["Mn", "4c", 0.1551, 0.25, 0.4708], ["Ta", "4c", 0.4421, 0.25, 0.6613], ["O", "4a", 0, 0, 0], ["O", "4c", 0.0832, 0.25, 0.683], ["O", "4c", 0.2956, 0.25, 0.5239], ["O", "8d", 0.123, 0.5005, 0.3485]], "relaxed_in": "r²SCAN+U (U = 1.7 eV on Mn)", "starting_structure": "a guess, made by putting other elements into another crystal's structure, and relaxing or resizing it with learned potentials"}, "ground_state": {"method": "r²SCAN+U", "program": "dft", "energy_above_hull_meV_per_atom": 223, "magnetic_order": "antiferromagnetic"}, "notes_on_the_results": {"notes": ["The static permittivity is too unsure to count as a result. A vibration at Γ is imaginary, at 54i cm⁻¹, so in r²SCAN+U the crystal would distort, unless zero-point motion or heat holds it. The ions' response holds only at a minimum. Moving the atoms along the vibration at 54i cm⁻¹ would lower the space group to P2_12_12_1. From the electrons and the real vibrations alone, the static permittivity would be 34.3 along a, 75.3 along b and 37.9 along c, with a mean of 49.2. That leaves out a polar vibration that came out imaginary or at zero, so a real crystal's value may be far higher for a field along that vibration's dipole.", "The lowest optical vibration's kinetic energy is 92% O, and the highest one's 92% O.", "By site, the lowest vibration's kinetic energy is 58% O4 and 30% O1.", "The structure's symmetry forbids piezoelectricity.", "For comparison, the crystal was relaxed again and calculated wholly in PBEsol, with a U of 3.9 eV on Mn. Its volume there is 0.4% larger. Its gap on the k-mesh is then 1.38 eV. That gives a mean electronic permittivity of 6.26 and no firm static one, with the lowest vibration at 31i cm⁻¹. That relaxation, and any run in PBEsol with phonons or Berry phases, count in this record's times, but not in its values."]}, "run_times": {"this_property": ["r²SCAN+U finite-difference Γ-point phonons with their ground state (28 atoms, 36 k-points, spin-polarised): 18 min on 16 vCPUs (Intel Xeon).", "r²SCAN+U single point with Berry-phase polarisation, 26 runs (28 atoms, 90 k-points, spin-polarised): 19 to 75 s each on 16 vCPUs, summing to 17 min.", "HSE06 single point (28 atoms, 12 k-points, spin-polarised): 4.7 min on 16 vCPUs (Intel Xeon).", "HSE06 DFPT permittivity and Born charges with their ground state (28 atoms, 12 k-points, further k-points of its own for the field's response, spin-polarised): 3.7 min on 32 vCPUs (AMD EPYC).", "PBEsol+U single point, 2 runs (28 atoms, 24 k-points, spin-polarised): 15 to 16 s each on 4 vCPUs (AMD EPYC).", "PBEsol+U single point (28 atoms, 80 k-points, spin-polarised): 13 s on 16 vCPUs (AMD EPYC).", "PBEsol+U search for the lowest filling of the orbitals (28 atoms, 8 k-points, spin-polarised, light settings): 14 s on 4 vCPUs (AMD EPYC).", "PBEsol+U relaxation (28 atoms, 24 k-points, spin-polarised, 6 steps): 18 s on 16 vCPUs (AMD EPYC).", "PBEsol+U single point with band energies, 2 runs (28 atoms, 80 k-points, spin-polarised): 27 s (bands at 61 k-points) and 2.5 min (bands at 44 k-points) on 16 vCPUs.", "PBEsol+U DFPT Γ-point phonons, permittivity and Born charges with their ground state (28 atoms, 48 k-points, further k-points of its own for the field's response, spin-polarised): 3.1 min on 16 vCPUs (AMD EPYC).", "PBEsol+U DFPT Γ-point phonons with their ground state (28 atoms, 210 k-points, spin-polarised): 9.6 min on 16 vCPUs (AMD EPYC).", "Together these used 17 vCPU-hours."]}}